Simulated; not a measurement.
{"formula": "TiTe", "space_group": "I4_1md", "property": "relaxed structure and formation energy", "method": {"name": "r²SCAN", "program": "dft", "known_error": "On compounds other than oxides and halides in our tests, it missed measured formation enthalpies by 0.06 eV per atom and volumes by 1.6% on average. Its competing phases and elements may have used any of our builds. Put on one zero, their energies agreed within 0.13 meV per atom in nine of ten, but about one magnetic run in fifty ended in another state."}, "notes": ["A learned potential took the relaxation's first steps, and DFT finished it. No distortion of lower symmetry was looked for, except any that an order of spins or orbitals brings, so the crystal may be unstable against one.", "The values with spin–orbit coupling rest on a further run, with no atom moved. All the others leave it out.", "The hull is built from a list of measured and predicted phases of these elements, in the same method. Most of those were relaxed by a learned potential and then loosely by DFT, which in a few left the potential's cell as it was.", "In our tests the cohesive energies of 22 transition metals missed by 0.4 eV per atom on average, and a compound carries its elements' errors in proportion.", "The formation energy is relative to ω-Ti (lower in r²SCAN than its usual form) and trigonal Te."], "caution": "Some of these results are doubtful; see the notes after them.", "structure": {"cell": {"a": 3.655, "c": 12.702}, "sites": [["Ti", "4a", 0, 0, 0], ["Te", "4a", 0, 0, 0.4161]], "relaxed_in": "r²SCAN", "before_relaxation": {"source": "a calculated one from the Alexandria database", "space_group": "I4_1md", "cell": {"a": 3.662, "c": 12.7}, "sites": [["Ti", "4a", 0, 0, 0], ["Te", "4a", 0, 0, 0.4163]]}}, "values": {"formation_energy_eV_per_atom": -0.707, "energy_above_hull_meV_per_atom": 114, "cohesive_energy_eV_per_atom": 4.18, "band_gap_eV": 0.0, "states_at_fermi_level_per_eV_per_atom": 0.16, "unenhanced_sommerfeld_coefficient_mJ_per_K2_per_mol_of_atoms": 0.37, "density_g_per_cm3": 6.87, "volume_Å3_per_atom": 21.21, "magnetic_order": "none", "formation_energy_with_spin_orbit_eV_per_atom": -0.698, "band_gap_with_spin_orbit_eV": 0.0, "states_at_fermi_level_with_spin_orbit_per_eV_per_atom": 0.15, "dimensions_of_bonding": 3, "is_polar": true, "nearest_neighbours_Å": {"Ti–Te": 2.79}, "neighbours": {"Ti": "6 Te (2 at 2.79 and 4 at 2.80 Å) [TiTe₆ trigonal prism]", "Te": "6 Ti (2 at 2.79 and 4 at 2.80 Å)"}, "shortest_distances_of_other_pairs_Å": {"Ti–Ti": 3.65}, "lowest_mixture_of_other_formulas": [{"formula": "Ti5Te4", "space_group": "I4/m", "share_of_atoms": 0.562, "formation_energy_eV_per_atom": -0.788, "structure_is_from": "the Materials Project"}, {"formula": "Ti3Te4", "space_group": "C2/m", "share_of_atoms": 0.438, "formation_energy_eV_per_atom": -0.864, "structure_is_from": "the Materials Project"}], "energy_above_that_mixture_meV_per_atom": 114}, "measured": ["Measured on TiTe (P63/mmc): volume 20.34 Å³/atom (diffraction)."], "notes_on_the_results": {"notes": ["The states at the Fermi level are averaged over about 0.1 eV. Its bands overlap so little that this average may be what gives it most of them, so they and the Sommerfeld coefficient are only rough.", "Through its 6 Te, Ti shares faces with 2 Ti, edges with 6 Ti, and corners with 12 Ti (Ti–Te–Ti 135 to 136°).", "Another structure of this formula, one built by analogy with a form of ZrTe, in space group Pnma, lies 72 meV per atom below the crystal. That structure has a formation energy of −0.779 eV per atom and 22.5 Å³ per atom, and is listed with 8 atoms in its primitive cell. On its own mesh of k-points, that structure's gap is zero in r²SCAN (a full calculation may find another magnetic order, and a gap that differs by about 1 eV).", "No lower state came from starting with parallel spins.", "It has no gap, as the valence and conduction bands overlap, by at least 0.05 eV.", "With spin–orbit coupling it has no gap, as the valence and conduction bands overlap by at least 0.05 eV. Without it there is none, as they overlap by at least 0.05 eV. The two overlaps come from different k-points, so a change in them needn't all be the coupling's.", "Its bands, in r²SCAN, touch or overlap only slightly, and that functional can close a real gap."]}, "run_times": {"relaxation_and_ground_state": ["The learned potential PET-MAD, first guess at the structure, which DFT may not use (4 atoms): 11 s on 4 vCPUs (Intel Xeon).", "r²SCAN single point, 4 runs (4 atoms): from 7 s (100 k-points, spin-polarised) to 10 s (400 k-points, spin-polarised, light settings) on 4 vCPUs (AMD EPYC), summing to 32 s.", "r²SCAN relaxation (4 atoms, 400 k-points, 4 steps): 11 s on 4 vCPUs (AMD EPYC).", "r²SCAN relaxation (4 atoms, 2,700 k-points, 5 steps): 15 s on 16 vCPUs (AMD EPYC).", "r²SCAN single point with band energies, 3 runs (4 atoms, 512 k-points): from 9 s (bands at 33 k-points) to 12 s (bands at 257 k-points) on 4 vCPUs (AMD EPYC), summing to 30 s.", "r²SCAN single point with band energies (4 atoms, 512 k-points, bands at 717 k-points): 9 s on 16 vCPUs (AMD EPYC).", "r²SCAN single point with density of states (4 atoms, 1,728 k-points): 19 s on 4 vCPUs (AMD EPYC).", "r²SCAN+SOC single point with density of states (4 atoms, 1,728 k-points): 21 s on 16 vCPUs (AMD EPYC).", "r²SCAN+SOC single point with band energies (4 atoms, 1,728 k-points, bands at 12 k-points): 13 s on 16 vCPUs (AMD EPYC).", "Together these used 22 vCPU-minutes."]}}